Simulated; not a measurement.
{"formula": "Sc6Se5S", "space_group": "C2/m", "property": "band gap", "method": {"name": "HSE06, without phonons or spin–orbit coupling", "program": "dft", "known_error": "In our tests HSE06 closed several narrow gaps, of up to 0.3 eV, and an optical one of 0.75 eV. A zero can also be false where the real crystal has a lower symmetry."}, "notes": ["The calculation keeps the crystal's symmetry, so it could miss a gap that needs orbitals or charges to order, or atoms to pair."], "values": {"band_gap_eV": 0.0}, "structure": {"cell": {"a": 6.66, "b": 11.541, "c": 6.645, "beta": 109.28}, "sites": [["Sc", "4i", 0.2768, 0, 0.7315], ["Sc", "8j", 0.2259, 0.3499, 0.729], ["Se", "2a", 0, 0, 0], ["Se", "4g", 0, 0.3277, 0], ["Se", "4h", 0, 0.166, 0.5], ["S", "2d", 0, 0.5, 0.5]], "relaxed_in": "r²SCAN", "starting_structure": "a calculated one from the Alexandria database"}, "ground_state": {"method": "r²SCAN", "program": "dft", "energy_above_hull_meV_per_atom": 14, "band_gap_eV": 0.0, "magnetic_order": "none"}, "notes_on_the_results": {"notes": ["The valence and conduction bands overlap, by at least 0.13 eV."]}, "run_times": {"this_property": ["HSE06 single point with band energies (12 atoms, 4×4×4 k-mesh, bands at 2 k-points): 84 s on 16 vCPUs (AMD EPYC)."]}}